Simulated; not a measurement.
{"what": "The least recoil energy that knocks Si off a surface, as in sputtering and in the ion step of plasma atomic layer etching", "surface": "bare β-Si₃N₄(10-10), then modified (added HF: 9 in the cell, or 6.8 per nm²)", "kick": "It's given to the Si atom, and not to the ligands that hang on it, along the outward normal.", "series": "Other records change the material, its ending, the modifier, its coverage, the kicked atoms or the angle.", "method": "Born–Oppenheimer molecular dynamics in plane-wave PAW DFT, with r²SCAN in VASP, a cutoff of 400 eV and no dipole correction. It has Γ alone, Gaussian smearing of 0.08 eV, whose free energy it follows, and the PAW files F, H, N and Si.", "search": "The kicked atoms are given one common velocity, and the rest start still, at 0 K. Velocity Verlet moves them on VASP's forces, with no thermostat and a time step that keeps each move under about 0.1 Å. As bonds stretch, the electrons are solved again from spin-polarised starts, and a lower state is taken. A trial near the threshold then goes back to about where that state became the lower. The energy that it still gains is added to the outward motion of the kicked atoms and their ligands. A trial ends once the leading atom has turned back, or has come clear, with whatever it carries, by 2.5 Å more than the covalent radii's sum and at least 4 Å, or by 0.8 Å less once it's over the whole slab and pulled by under 0.2 eV/Å. One that does neither in 1.6 ps or 700 steps, or that nears the slab's next image, counts as not leaving. One that is clear counts as leaving if it has energy to spare. That is its kinetic energy along the normal, less the binding that remains and the numerical drift of the total energy, of which a hot molecule, or one with atoms that weren't kicked, is charged only its rise's share. The binding comes from the slab and the fragment calculated apart, each neutral and as it stands. Kicks are tried until one that takes it off and one that doesn't lie within 6%. That assumes that a stronger kick never does less, which can fail where the atom runs into others or can take them with it. Where that seemed likely, a weaker kick was tried too.", "limits": "This is one site and one direction, and counts only the first flight. What leaves is taken to be neutral, and the electrons stay in their lowest state that was found. Their total spin is free to change, which a real flight may be too quick for, and would then cost more. There are no vibrations, which would spread the threshold, and no spin–orbit coupling, which would lower it for a heavy open-shell atom. It isn't the ion energy at which sputtering begins, since an ion passes on only part of its energy, and that has to be turned outwards.", "check_against_measurements": "Three thresholds in r²SCAN were checked against electron-beam damage. A threshold's largest part is the energy to free an atom, which was checked by 24 elements' cohesive energies, without zero-point or spin–orbit terms. In r²SCAN those are a mean of 0.36 eV (6%) off, and the differences between elements 0.51 eV (25%), of which 94% have the right sign. The three thresholds meet the marks that were set beforehand, and those differences miss theirs, of 20%. Neither check has a surface of this sort, so it's unchecked.", "slab": "F₉H₂₁N₄₈Si₃₆, over 132 Å². The slab was cut from the bulk crystal, with six planes of Si. Its lowest layers are held at the bulk's places, and their cut bonds are capped with H. Its top was annealed with the learned potential PET-MAD-S 1.6, and r²SCAN+rVV10 then chose among several forms. Of the surface before its modification: This is the cleaved face, on which half of the threefold Si atoms have sunk towards a fourth N. It has states in the gap. The modified layer is the lowest, in r²SCAN+rVV10 in our DFT code, of those that learned potentials proposed after 20,676 trial structures. A plasma leaves a layer that is less ordered, and often thicker. Its lattice is r²SCAN+rVV10's, from our DFT code. Its free atoms were relaxed in r²SCAN in VASP, to a largest force of 0.03 eV/Å.", "threshold_in_r²SCAN": {"eV": 16.3, "between_eV": [16.15, 16.81], "found": "where the spare energy vanishes, by interpolation", "the_Si_leaves_just_above_it_as": "SiF₂"}, "the_kicked_atoms": {"about": "In r²SCAN, before the kick. Bonds are judged by distance, up to 1.25 times the covalent radii's sum, but none is counted between a compound's cations, and only one for an H on a non-metal. Bader's charges scatter by about 0.1 e between like atoms.", "kicked_mass_Da": 28.1, "depth_of_the_Si_under_the_highest_atom_Å": 2.26, "bonds_to_the_rest_Å": {"Si–N": [1.73, 1.73], "Si–F": [1.58, 1.61]}, "in_the_way": "Going straight, a kicked Si would pass 1.20 Å from F 108. They're 1.58 Å apart at rest, and their covalent radii sum to 1.68. That atom is carried off too.", "Bader_charges_e": {"the_kicked_Si": 3.16, "mean_of_the_atoms_that_hold_it": {"F": -0.84, "N": -2.29}}, "the_slab's_gap_on_these_k_points_eV": 4.91}, "frozen_removal_energy": {"about": "The energy to take the kicked atoms far away with every atom frozen, theirs and the slab's, as single points on the r²SCAN structure. The slab and the free atoms are each neutral, and each the lowest that a few starting spins led to. The other methods start from r²SCAN's electronic states, and only rVV10 has long-range dispersion. Nothing relaxes, so it's more than a desorption energy.", "eV": {"r²SCAN": 19.75, "r²SCAN+rVV10": 19.91, "PBEsol": 19.73, "RPBE": 17.89, "HSE06": 20.3}, "the_methods": "agree that it costs energy", "spread_eV": 2.4, "spread_%_of_r²SCAN's": 12.2, "moments_in_r²SCAN_μB": {"free Si": 2, "the slab that is left": 4.0}}, "trials_in_r²SCAN": [{"kick_eV": 12.19, "outcome": "the Si turned back", "after_fs": 63, "steps_calculated": 44, "highest_rise_of_its_centre_with_any_ligands_still_near_it_Å": 0.9, "drift_of_the_total_energy_%_of_the_kick": 1.1}, {"kick_eV": 14.31, "outcome": "the Si turned back", "after_fs": 74, "steps_calculated": 60, "highest_rise_of_its_centre_with_any_ligands_still_near_it_Å": 1.2, "gained_by_changes_of_spin_state_eV": 0.06, "drift_of_the_total_energy_%_of_the_kick": 1.2}, {"kick_eV": 15.51, "outcome": "the Si turned back", "after_fs": 107, "steps_calculated": 106, "highest_rise_of_its_centre_with_any_ligands_still_near_it_Å": 1.53, "gained_by_changes_of_spin_state_eV": 0.07, "drift_of_the_total_energy_%_of_the_kick": 0.9}, {"kick_eV": 16.15, "outcome": "SiF₂ comes clear, but would fall back", "after_fs": 237, "steps_calculated": 173, "highest_rise_of_its_centre_with_any_ligands_still_near_it_Å": 2.93, "kinetic_energy_along_the_normal_eV": 0.09, "binding_that_remains_eV": 0.14, "spare_eV": -0.12, "gained_by_changes_of_spin_state_eV": 0.19, "drift_of_the_total_energy_%_of_the_kick": 2.4}, {"kick_eV": 16.81, "outcome": "SiF₂ leaves", "after_fs": 175, "steps_calculated": 129, "highest_rise_of_its_centre_with_any_ligands_still_near_it_Å": 3.14, "kinetic_energy_along_the_normal_eV": 0.45, "binding_that_remains_eV": 0.03, "spare_eV": 0.33, "gained_by_changes_of_spin_state_eV": 0.22, "drift_of_the_total_energy_%_of_the_kick": 1.8}, {"kick_eV": 20.83, "outcome": "SiF₂ leaves", "after_fs": 89, "steps_calculated": 71, "highest_rise_of_its_centre_with_any_ligands_still_near_it_Å": 3.06, "kinetic_energy_along_the_normal_eV": 2.7, "binding_that_remains_eV": 0.23, "spare_eV": 2.41, "gained_by_changes_of_spin_state_eV": 0.12, "drift_of_the_total_energy_%_of_the_kick": 0.6}, {"kick_eV": 23.18, "outcome": "SiF₂ leaves, and is so stretched that it may come apart", "after_fs": 82, "steps_calculated": 65, "highest_rise_of_its_centre_with_any_ligands_still_near_it_Å": 3.32, "kinetic_energy_along_the_normal_eV": 4.32, "binding_that_remains_eV": 0.22, "spare_eV": 4.0, "gained_by_changes_of_spin_state_eV": 0.22, "drift_of_the_total_energy_%_of_the_kick": 0.7}, {"kick_eV": 24.45, "outcome": "SiF₂ leaves, and is so stretched that it may come apart", "after_fs": 93, "steps_calculated": 74, "highest_rise_of_its_centre_with_any_ligands_still_near_it_Å": 3.93, "kinetic_energy_along_the_normal_eV": 4.93, "binding_that_remains_eV": 0.15, "spare_eV": 4.66, "gained_by_changes_of_spin_state_eV": 0.23, "drift_of_the_total_energy_%_of_the_kick": 0.8}, {"kick_eV": 25.79, "outcome": "SiF₂ leaves, and is so stretched that it may come apart", "after_fs": 107, "steps_calculated": 85, "highest_rise_of_its_centre_with_any_ligands_still_near_it_Å": 5.31, "kinetic_energy_along_the_normal_eV": 5.44, "binding_that_remains_eV": 0.25, "spare_eV": 5.17, "gained_by_changes_of_spin_state_eV": 0.24, "drift_of_the_total_energy_%_of_the_kick": 0.1}, {"kick_eV": 27.95, "outcome": "Si leaves", "after_fs": 82, "steps_calculated": 72, "highest_rise_of_its_centre_with_any_ligands_still_near_it_Å": 6.02, "kinetic_energy_along_the_normal_eV": 4.53, "binding_that_remains_eV": 0.69, "spare_eV": 3.67, "gained_by_changes_of_spin_state_eV": 0.25, "drift_of_the_total_energy_%_of_the_kick": 0.6}], "least_energy_of_a_particle_that_could_give_the_kick": {"about": "By the kinematics of one elastic head-on collision, from the r²SCAN threshold. They hold only for one direct hit from behind the atom, as by an electron that has crossed a thin foil, and aren't thresholds for a plasma's ions.", "an_ion_eV": {"He": 37.4, "Ne": 16.8, "Ar": 16.8, "Kr": 21.7, "Xe": 28.1}, "an_electron_keV": 178.0}, "tests_of_the_method": {"The frozen removal energy in r²SCAN on a shifted 2×2 mesh": {"eV": 19.74, "difference_eV": -0.01, "difference_%": 0.0}}, "structure": {"about": "In Å, with atoms counted from 0.", "cell": [[11.558, 0.0, 0.0], [-1.572, 11.451, 0.0], [0.0, 0.0, 23.8]], "symbols": ["Si", "Si", "Si", "Si", "Si", "Si", "N", "N", "N", "N", "N", "N", "N", "N", "N", "N", "N", "N", "N", "N", "N", "N", "N", "N", "Si", "Si", "Si", "Si", "Si", "Si", "Si", "Si", "Si", "Si", "Si", "Si", "H", "H", "H", "H", "H", "H", "H", "H", "H", "H", "H", "H", "N", "N", "N", "N", "N", "N", "Si", "Si", "Si", "Si", "Si", "Si", "N", "N", "N", "N", "N", "N", "N", "N", "N", "Si", "Si", "Si", "N", "N", "N", "N", "N", "N", "Si", "Si", "Si", "Si", "Si", "Si", "N", "N", "N", "N", "N", "N", "N", "N", "N", "Si", "Si", "Si", "H", "F", "F", "F", "H", "H", "H", "F", "H", "H", "H", "F", "F", "H", "F", "F", "H", "F"], "positions": [[8.683, 2.225, 3.477], [10.872, 0.317, 3.477], [6.495, 4.134, 3.477], [-0.071, 9.859, 3.477], [2.118, 7.951, 3.477], [4.306, 6.042, 3.477], [5.232, 0.477, 3.956], [5.848, 10.02, 3.956], [3.044, 2.386, 3.956], [8.037, 8.111, 3.956], [10.225, 6.203, 3.956], [0.855, 4.294, 3.956], [7.058, 2.571, 3.975], [9.247, 0.663, 3.975], [4.87, 4.48, 3.975], [9.863, 10.205, 3.975], [0.493, 8.297, 3.975], [2.681, 6.388, 3.975], [3.159, 9.145, 4.179], [5.348, 7.237, 4.179], [0.971, 11.054, 4.179], [7.536, 5.328, 4.179], [9.725, 3.42, 4.179], [0.355, 1.511, 4.179], [2.614, 10.729, 4.629], [4.802, 8.82, 4.629], [1.998, 1.186, 4.629], [6.991, 6.912, 4.629], [9.18, 5.004, 4.629], [-0.19, 3.095, 4.629], [6.138, 1.516, 4.997], [6.754, 11.059, 4.997], [3.95, 3.425, 4.997], [8.943, 9.15, 4.997], [-0.427, 7.242, 4.997], [1.761, 5.333, 4.997], [4.838, 0.961, 3.159], [5.454, 10.504, 3.159], [2.649, 2.87, 3.159], [7.642, 8.595, 3.159], [9.831, 6.686, 3.159], [0.461, 4.778, 3.159], [8.768, 2.326, 2.0], [10.956, 0.417, 2.0], [6.58, 4.234, 2.0], [0.014, 9.96, 2.0], [2.203, 8.051, 2.0], [4.391, 6.142, 2.0], [7.265, 0.597, 5.944], [7.825, 10.1, 5.936], [5.084, 2.517, 5.946], [2.728, 10.833, 6.373], [4.904, 8.917, 6.368], [2.154, 1.338, 6.37], [3.879, 9.949, 7.338], [6.011, 7.976, 7.287], [3.279, 0.424, 7.325], [7.475, 0.744, 7.659], [8.6, 10.861, 7.259], [5.25, 2.665, 7.667], [6.905, 2.327, 8.125], [9.175, 0.545, 8.06], [4.692, 4.251, 8.127], [2.951, 8.943, 8.424], [5.129, 6.988, 8.388], [0.826, 10.919, 8.512], [4.911, 10.949, 8.284], [9.566, 5.744, 11.085], [4.239, 1.454, 8.289], [1.295, 9.293, 8.841], [3.505, 7.361, 8.831], [-0.276, 11.804, 9.51], [0.694, 6.328, 5.945], [1.321, 15.882, 5.941], [-1.497, 8.25, 5.96], [-3.855, 16.532, 6.361], [-1.658, 14.64, 6.38], [-4.451, 7.014, 6.371], [-2.686, 15.678, 7.332], [-0.482, 13.786, 7.337], [-3.32, 6.095, 7.325], [0.839, 6.5, 7.67], [1.477, 16.047, 7.659], [-1.397, 8.336, 7.695], [0.281, 8.089, 8.133], [2.489, 6.182, 8.117], [-2.062, 9.824, 8.257], [-3.565, 14.701, 8.488], [-1.301, 12.886, 8.64], [-5.8, 16.532, 8.403], [-1.768, 16.752, 8.29], [0.455, 14.853, 8.279], [-2.41, 7.121, 8.325], [-5.224, 14.977, 8.839], [-2.98, 13.144, 8.926], [-7.424, 16.882, 8.834], [-2.554, 9.636, 9.13], [6.835, 8.921, 8.289], [-3.233, 12.917, 10.484], [3.394, 7.204, 10.415], [-2.072, 16.828, 9.258], [4.104, 1.403, 9.292], [9.329, 6.752, 9.265], [1.166, 9.121, 10.427], [0.3, 14.822, 9.28], [8.576, 5.877, 11.293], [10.082, 6.29, 11.773], [0.626, 12.711, 10.483], [-1.078, 10.911, 10.54], [9.744, 4.763, 11.295], [-5.388, 14.832, 10.427], [-7.531, 16.764, 10.423], [4.805, 10.872, 9.29], [9.742, 11.635, 6.432]], "held_atoms": [0, 1, 2, 3, 4, 5, 6, 7, 8, 9, 10, 11, 12, 13, 14, 15, 16, 17, 18, 19, 20, 21, 22, 23, 24, 25, 26, 27, 28, 29, 30, 31, 32, 33, 34, 35, 36, 37, 38, 39, 40, 41, 42, 43, 44, 45, 46, 47], "kicked_atoms": [71], "direction_of_the_kick": [0, 0, 1], "moves_of_over_0.2_Å_by_the_end_of_the_trial_at_16.81_eV": {"N 67": [-0.03, 0.25, 0.09], "N 68": [-0.06, -0.16, 0.11], "Si 71": [-0.03, 0.56, 3.26], "N 86": [0.12, 0.09, -0.18], "H 96": [1.21, 0.8, -0.4], "F 98": [0.12, 0.16, -0.08], "H 101": [0.02, -0.25, 0.11], "H 102": [-0.19, 0.11, 0.0], "H 104": [0.6, -0.58, -0.15], "H 105": [-0.03, 0.22, 0.12], "H 106": [-0.04, 0.39, -0.04], "F 107": [0.27, 0.65, 2.67], "F 108": [0.02, 0.15, 3.43], "H 109": [0.05, 0.31, 0.24], "H 112": [0.08, -0.25, -0.08], "F 113": [-0.29, 0.28, -0.1]}}, "run_times": ["r²SCAN relaxation in VASP (114 atoms): 551 s on 32 vCPUs (AMD EPYC).", "single point in VASP (r²SCAN), 11 runs (111 to 114 atoms): 62 to 1,854 s each on 32 vCPUs (AMD EPYC, Intel Xeon).", "single points of a free atom or molecule in VASP, in several spin states (r²SCAN), 7 runs (1 to 3 atoms): 33 to 545 s each on 16 vCPUs (AMD EPYC, Intel Xeon).", "a leg of a r²SCAN trajectory in VASP, 25 runs (114 atoms): 1,507 to 5,018 s each on 32 vCPUs (AMD EPYC, Intel Xeon).", "single points in VASP (r²SCAN, r²SCAN+rVV10, PBEsol, RPBE), 2 runs (113 to 114 atoms): 120 to 338 s each on 32 vCPUs (AMD EPYC, Intel Xeon).", "single points of a free atom or molecule in VASP, in several spin states (r²SCAN, r²SCAN+rVV10, PBEsol, RPBE) (1 atoms): 51 s on 16 vCPUs (AMD EPYC).", "r²SCAN single point in VASP, with Bader's charges by critic2 (114 atoms): 101 s on 32 vCPUs (AMD EPYC).", "single points in VASP (r²SCAN, HSE06), 2 runs (113 to 114 atoms): 318 to 4,942 s each on 32 vCPUs (AMD EPYC, Intel Xeon).", "single points of a free atom or molecule in VASP, in several spin states (r²SCAN, HSE06) (1 atoms): 46 s on 16 vCPUs (AMD EPYC)."]}